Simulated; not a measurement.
{"formula": "EuZnIO6", "space_group": "P312", "property": "Bader charges", "method": {"name": "r²SCAN, with Bader's analysis of the density", "program": "our DFT code", "known_error": "In our tests on over 100 crystals, our DFT code's and VASP's mean charges of an element differed by 0.01 e in the median, and by about 0.3 e at most, in perchlorates, where our DFT code's match a calculation with all the electrons."}, "notes": ["A Bader charge is not an oxidation state: in a salt it's usually smaller, and in an alloy it also counts how the atoms share the space.", "Our own script averages the atoms' charges, and gives any maximum of the density on a bond between two like atoms of a non-metal or metalloid to those atoms.", "The values leave out spin–orbit coupling.", "The remaining notes are on the crystal's structure and ground state.", "r²SCAN puts Eu's filled 4f levels too high, which narrows the gap of a compound of divalent Eu or closes it, and its volume can be 5% too small. It also binds trivalent Eu too weakly, by about 0.6 eV for each Eu atom beyond its usual error, in our test against measurement.", "Beside the open 4f shell of trivalent Ce, Eu or Yb, the gap in r²SCAN usually opens at the 4f levels, and was 4 to 8 times too narrow in our tests on five oxides.", "r²SCAN can choose the wrong magnetic order, or give one to a crystal that really has none."], "caution": "The crystal's structure or ground state is in some doubt; see the notes after the results.", "structure": {"cell": {"a": 5.205, "c": 4.961}, "sites": [["Eu", "1a", 0, 0, 0], ["Zn", "1d", "1/3", "2/3", 0.5], ["I", "1f", "2/3", "1/3", 0.5], ["O", "6l", 0.377, 0.0291, 0.716]], "relaxed_in": "r²SCAN", "starting_structure": "a guess, made by putting other elements into another crystal's structure, and relaxing or resizing it with learned potentials"}, "values": {"mean_charges_e": {"Eu": 2.21, "Zn": 1.4, "I": 3.67, "O": -1.21}, "mean_basin_volumes_Å3": {"Eu": 16.0, "Zn": 8.7, "I": 8.3, "O": 13.9}}, "ground_state": {"method": "r²SCAN", "program": "our DFT code", "energy_above_hull_meV_per_atom": 0, "magnetic_order": "ferromagnetic"}, "notes_on_the_results": {"notes": ["The remaining notes are on the crystal's structure and ground state.", "Its Eu has a moment of about 6 μB, which marks it as trivalent, or nearly so. The real trivalent ion has no moment in its ground state, since its orbital moment, which is left out here, cancels its spin. r²SCAN also puts its one empty majority-spin 4f level at or just above the Fermi level, which closes any real gap or makes it far too narrow.", "A distortion to a lower symmetry strains the crystal by up to 0.6% and shifts atoms by up to 0.01 Å, which is averaged out in the structure that is given."]}, "run_times": {"this_property": ["Our DFT code, r²SCAN single point with Bader charges (9 atoms, 320 k-points, spin-polarised): 68 s on 16 vCPUs (Intel Xeon)."]}}